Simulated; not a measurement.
{"formula": "Y4Ni3Pt", "space_group": "Pmm2", "property": "Bader charges", "method": {"name": "r²SCAN, with Bader's analysis of the density", "program": "our DFT code", "known_error": "In our tests on over 100 crystals, our DFT code's and VASP's mean charges of an element differed by 0.01 e in the median, and by about 0.3 e at most, in perchlorates, where our DFT code's match a calculation with all the electrons."}, "notes": ["Sites are numbered by element in the order of the structure's list, and are given only where an element's atoms differ by 0.05 e or more.", "A Bader charge is not an oxidation state: in a salt it's usually smaller, and in an alloy it also counts how the atoms share the space.", "Our own script averages the atoms' charges, and gives any maximum of the density on a bond between two like atoms of a non-metal or metalloid to those atoms.", "Electrons between the atoms, as in an electride, count as an atom's unless the density has a maximum there.", "The values leave out spin–orbit coupling."], "structure": {"cell": {"a": 3.825, "b": 4.191, "c": 10.311}, "sites": [["Y", "1a", 0, 0, 0], ["Y", "1b", 0, 0.5, 0.2872], ["Y", "1c", 0.5, 0, 0.5037], ["Y", "1d", 0.5, 0.5, 0.7777], ["Ni", "1a", 0, 0, 0.708], ["Ni", "1b", 0, 0.5, 0.5751], ["Ni", "1c", 0.5, 0, 0.2231], ["Pt", "1d", 0.5, 0.5, 0.0658]], "relaxed_in": "r²SCAN", "starting_structure": "a calculated one from the Alexandria database"}, "values": {"mean_charges_e": {"Y": 1.56, "Ni": -1.42, "Pt": -1.99}, "charges_of_unlike_sites_e": {"Y1": 1.65, "Y2": 1.55, "Y3": 1.5, "Y4": 1.55, "Ni1": -1.48, "Ni2": -1.49, "Ni3": -1.29}, "mean_basin_volumes_Å3": {"Y": 16.5, "Ni": 23.3, "Pt": 29.5}}, "ground_state": {"method": "r²SCAN", "program": "our DFT code", "energy_above_hull_meV_per_atom": 5, "magnetic_order": "none"}, "run_times": {"this_property": ["Our DFT code, r²SCAN single point with Bader charges (8 atoms, 528 k-points): 61 s on 4 vCPUs (AMD EPYC)."]}}